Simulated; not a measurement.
{"formula": "C17H19NO2", "space_group": "Cc", "property": "Bader charges", "method": {"name": "r²SCAN+rVV10, with Bader's analysis of the density", "program": "our DFT code", "known_error": "In our tests on over 100 crystals, our DFT code's and VASP's mean charges of an element differed by 0.01 e in the median, and by about 0.3 e at most, in perchlorates, where our DFT code's match a calculation with all the electrons."}, "notes": ["Sites are numbered by element in the order of the structure's list, and are given only where an element's atoms differ by 0.05 e or more.", "A Bader charge is not an oxidation state: in a salt it's usually smaller, and in an alloy it also counts how the atoms share the space.", "Our own script averages the atoms' charges, and gives any maximum of the density on a bond between two like atoms of a non-metal or metalloid to those atoms.", "The remaining notes are on the crystal's structure and ground state.", "In a crystal of molecules, the gap in r²SCAN+rVV10 was typically 35 to 45% narrower than by G₀W₀ in our tests."], "structure": {"cell": {"a": 17.458, "b": 9.089, "c": 11.357, "beta": 130.11}, "sites": [["C", "4a", 0, 0.004, 0], ["C", "4a", 0.0168, 0.4106, 0.8119], ["C", "4a", 0.068, 0.1363, 0.4169], ["C", "4a", 0.1031, 0.0484, 0.1445], ["C", "4a", 0.173, 0.0953, 0.5581], ["C", "4a", 0.2317, 0.3479, 0.2638], ["C", "4a", 0.233, 0.4653, 0.3434], ["C", "4a", 0.2779, 0.0832, 0.2576], ["C", "4a", 0.2823, 0.2175, 0.3408], ["C", "4a", 0.2848, 0.4537, 0.5009], ["C", "4a", 0.3164, 0.1712, 0.0869], ["C", "4a", 0.3371, 0.2093, 0.4992], ["C", "4a", 0.3376, 0.3261, 0.5788], ["C", "4a", 0.3478, 0.1027, 0.2227], ["C", "4a", 0.3859, 0.2024, 0.0674], ["C", "4a", 0.4477, 0.0604, 0.3322], ["C", "4a", 0.4857, 0.163, 0.18], ["H", "4a", 0.0384, 0.3099, 0.663], ["H", "4a", 0.0401, 0.0572, 0.3236], ["H", "4a", 0.0671, 0.2463, 0.3772], ["H", "4a", 0.0941, 0.4448, 0.8974], ["H", "4a", 0.0989, 0.1578, 0.1795], ["H", "4a", 0.1289, 0.0296, 0.738], ["H", "4a", 0.1802, 0.1657, 1.0012], ["H", "4a", 0.1886, 0.3557, 0.1404], ["H", "4a", 0.2023, 0.1794, 0.6482], ["H", "4a", 0.1928, 0.4342, 0.7832], ["H", "4a", 0.2218, 0.0933, 0.5296], ["H", "4a", 0.2841, 0.4557, 0.062], ["H", "4a", 0.3059, -0.01, 0.3378], ["H", "4a", 0.3608, 0.2578, 0.9633], ["H", "4a", 0.3773, 0.1088, 0.5602], ["H", "4a", 0.3774, 0.3163, 0.701], ["H", "4a", 0.448, 0.5013, 0.5224], ["H", "4a", 0.4713, 0.0045, 0.4355], ["H", "4a", 0.4718, 0.4151, 0.4079], ["O", "4a", 0.0019, 0.1384, 0.4494], ["O", "4a", 0.2193, 0.2086, 0.9726], ["N", "4a", 0.1743, 0.05, 0.1161]], "relaxed_in": "r²SCAN+rVV10", "starting_structure": "a measured one from the Crystallography Open Database"}, "values": {"mean_charges_e": {"C": 0.12, "H": 0.08, "O": -1.17, "N": -1.08}, "charges_of_unlike_sites_e": {"C1": 0.49, "C2": -0.04, "C3": 0.51, "C4": 0.31, "C5": 0.32, "C6": -0.05, "C7": -0.05, "C8": 0.34, "C9": -0.04, "C10": -0.05, "C11": 0.53, "C12": -0.06, "C13": -0.06, "C14": -0.04, "C15": -0.04, "C16": -0.05, "C17": -0.05, "H1": 0.07, "H2": 0.02, "H3": 0.04, "H4": 0.04, "H5": 0.04, "H6": 0.03, "H7": 0.61, "H8": 0.05, "H9": 0.01, "H10": 0.05, "H11": 0.05, "H12": 0.06, "H13": 0.03, "H14": 0.06, "H15": 0.06, "H16": 0.09, "H17": 0.05, "H18": 0.05, "H19": 0.03, "O1": -1.12, "O2": -1.22}, "mean_basin_volumes_Å3": {"C": 10.0, "H": 6.5, "O": 15.1, "N": 9.9}}, "ground_state": {"method": "r²SCAN+rVV10", "program": "our DFT code", "energy_above_hull_meV_per_atom": 175, "magnetic_order": "none"}, "notes_on_the_results": {"notes": ["The basins leave out 3% of the cell, where the density is under 0.001 electrons per bohr³.", "The remaining notes are on the crystal's structure and ground state.", "Its volume ends 5% smaller than in the measured structure from which it began. The calculation leaves out thermal and zero-point expansion."]}, "run_times": {"this_property": ["Our DFT code, r²SCAN+rVV10 single point with Bader charges (78 atoms, 72 k-points): 29 s on 16 vCPUs (AMD EPYC)."]}}